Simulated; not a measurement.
{"formula": "Ba2FeMoO6", "space_group": "Immm", "property": "altermagnetism and spin splitting", "method": {"name": "r²SCAN+U (U = 2.5 eV on Fe and 2.7 eV on Mo)", "program": "dft", "known_error": "Its classing of a given order agreed with a second analysis for all 137 antiferromagnets in our tests, so it is as sure as the calculated order and structure."}, "notes": ["These values belong to the calculated collinear order, which may well not be the real one, and another order would have others.", "The remaining notes are on the crystal's structure and ground state.", "In our tests on oxides, the gap in r²SCAN with a U missed measured ones by 0.5 eV on average, and was about as often too wide as too narrow.", "r²SCAN+U can choose the wrong magnetic order, or give one to a crystal that really has none.", "With a U, an order of the d orbitals can distort a crystal far more than it really does."], "values": {"is_altermagnet": false, "largest_spin_moment_within_a_sphere_μB": 3.52}, "measured": ["Measured on Ba2FeMoO6 (Fm-3m): ordered moment 4.1 μB (for Fe, give or take 0.1, at 10 K, by neutron diffraction, on a powder).", "Measured on Ba2FeMoO6 (Fm-3m): ordered moment 4.1 μB (for Fe, 10 K, neutron powder diffraction)."], "structure": {"cell": {"a": 5.689, "b": 5.765, "c": 8.213}, "sites": [["Ba", "4i", 0, 0, 0.2482], ["Fe", "2b", 0, 0.5, 0.5], ["Mo", "2d", 0.5, 0, 0.5], ["O", "4j", 0.5, 0, 0.2654], ["O", "8n", 0.2394, 0.2631, 0]], "relaxed_in": "r²SCAN+U (U = 2.5 eV on Fe and 2.7 eV on Mo)", "starting_structure": "a measured one from the Crystallography Open Database"}, "ground_state": {"method": "r²SCAN+U", "program": "dft", "energy_above_hull_meV_per_atom": 0, "magnetic_order": "antiferromagnetic"}, "notes_on_the_results": {"notes": ["In the calculated order, spins are opposed in all of the Fe–Fe pairs at 5.69 Å and in 2/5 at 5.77 Å. The real crystal's pattern can be another.", "It isn't an altermagnet, since a translation takes one spin's atoms to the other's, which makes the two spins' bands the same at every k-point. None of the orders that were searched is one.", "The remaining notes are on the crystal's structure and ground state.", "The crystal's structure is within 0.1 Å of space group Fm-3m.", "The crystal's relaxation began in space group Fm-3m with 10 atoms in the primitive cell, and didn't keep that symmetry."]}}